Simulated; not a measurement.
{"formula": "Ca2ZrTiN4", "space_group": "P2/m", "property": "surface energy and band edges", "of": {"face": "(1 0 -1)", "terminations": ["N, with CaTi at 0.09 Å beneath it as cut", "N, with CaZr at 0.16 Å beneath it as cut"]}, "method": {"name": "r²SCAN on a slab, with HSE06 for the band edges that are marked so", "program": "dft", "known_error": "In our tests on ten faces, ionisation energies were on average 0.4 eV off in HSE06 and 0.8 in r²SCAN, and up to 1.1 and 1.7 too low (MgO), and seven faces' affinities 0.3 and 0.4 eV off on average, and up to 0.9 and 1.2; the surface energy is untested."}, "notes": ["The cut breaks 9.3 Ca–N (2.42 to 2.49 Å), 4.7 Ti–N (2.15 Å) and 4.7 Zr–N (2.23 Å) bonds per nm², for the two new faces together.", "The slab's two sides differ, so its energy and stress are their means, and any pair of numbers is in the order of the terminations.", "The slab is bare and stoichiometric. A learned potential (PET-OMat) chose its cut and starting positions, from which r²SCAN relaxed it, with its middle held. A reconstruction may have been missed."], "caution": "Some of these results are doubtful; see the notes after them.", "values": {"mean_surface_energy_J_per_m2": 0.93, "ionisation_energy_eV": [3.56, 3.04], "electron_affinity_eV": [3.09, 2.56], "ionisation_energy_hse06_eV": [3.92, 3.36], "electron_affinity_hse06_eV": [2.86, 2.3], "mean_tensile_surface_stress_averaged_over_directions_N_per_m": 2.1, "outer_atoms_move_out_from_slab_middle_A": [{"N": -0.07}, {"N": -0.13}]}, "structure": {"cell": {"a": 5.572, "b": 3.227, "c": 5.831, "beta": 108.55}, "sites": [["Ca", "1a", 0, 0, 0], ["Ca", "1e", 0.5, 0.5, 0], ["Zr", "1f", 0, 0.5, 0.5], ["Ti", "1g", 0.5, 0, 0.5], ["N", "2m", 0.2465, 0, 0.7118], ["N", "2n", 0.2719, 0.5, 0.2912]], "relaxed_in": "r²SCAN", "starting_structure": "a calculated one from the Alexandria database", "slab": {"atoms": 40, "thickness_A": 23.1, "surface_cell": {"a": 3.23, "b": 6.66, "gamma": 90.0}}}, "ground_state": {"method": "r²SCAN", "program": "dft", "energy_above_hull_meV_per_atom": 45, "magnetic_order": "none"}, "notes_on_the_results": {"notes": ["Relaxed in a learned potential, the crystal itself gains a little by distorting, which may have lowered this surface energy by up to 0.09 J/m².", "The remaining notes are on the crystal's structure and ground state.", "In r²SCAN, a gap as narrow as this crystal's is often half the real one, or less."]}, "run_times": {"this_property": ["The learned potential PET-OMat, first guess at the structure, which DFT may not use (8 atoms): 8 s on 4 vCPUs (Intel Xeon).", "The learned potential PET-OMat, screening and relaxations of candidate slabs, 3 runs (at most 128 atoms): from 1.9 min (1 face) to 5.2 min (13 faces) on 16 vCPUs (AMD EPYC), summing to 8.9 min.", "r²SCAN relaxation in a fixed cell, 6 runs (cell with vacuum): from 25 s (40 atoms, 28 k-points, 6 steps) to 56 s (88 atoms, 12 k-points, 8 steps) on 16 vCPUs, summing to 3.6 min.", "r²SCAN single point, 9 runs (cell with vacuum): from 7 s (40 atoms, 9 k-points) to 43 s (40 atoms, 25 k-points) on 16 vCPUs, summing to 3.4 min.", "r²SCAN single point, 4 runs: from 13 s (8 atoms, 360 k-points) to 50 s (8 atoms, 420 k-points) on 4 vCPUs (Intel Xeon), summing to 1.7 min.", "r²SCAN single point with band energies, 3 runs (cell with vacuum): from 34 s (40 atoms, 45 k-points, bands at 28 k-points) to 1.7 min (64 atoms, 25 k-points, bands at 20 k-points) on 16 vCPUs, summing to 3.4 min.", "r²SCAN single point with band energies, 2 runs (8 atoms, bands at 1 k-point): 7 s (150 k-points) and 9 s (250 k-points) on 4 vCPUs (Intel Xeon).", "HSE06 single point with band energies (8 atoms, 150 k-points, bands at 1 k-point): 18 s on 16 vCPUs (AMD EPYC).", "HSE06 single point, 3 runs (cell with vacuum): from 37 s (24 atoms, 15 k-points) to 3.0 min (56 atoms, 6 k-points) on 16 vCPUs, summing to 4.5 min.", "Together these used 6.6 vCPU-hours.", "These runs were for 3 cuts of its faces together."]}}